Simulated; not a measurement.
{"formula": "Sc2NiCu", "space_group": "P4/mmm", "property": "orbital make-up of the electronic states", "method": {"name": "r²SCAN, with Löwdin's projections of the states", "program": "our DFT code", "known_error": "In our tests on 61 crystals, our DFT code and VASP agreed within 0.05 eV on a centre and 1 point on a share nine times in ten, but another choice of orbitals often changes a share by 10 to 60% of itself, and typically moves a centre by 0.1 eV, or by 0.3 for an early metal's d and 0.7 for a metal's p."}, "notes": ["Our DFT code projects the states on free atoms' orbitals, made orthogonal by Löwdin's method, and our own script averages over energy, so counts and shares are approximate.", "A shell's centre is the mean energy of the middle 80% of its filled states, over all its element's atoms, and its marks are the means around their 10% and 90% points. Its count includes its share of the bonds, so a formally empty shell has one too.", "Energies are from the Fermi level, and states are counted down to −12 eV, or −17 for Sc 3d. A shell may have gaps between its marks, so its centre is a mean and needn't be a level. Weight in a distant band can pull a mark far out, and the centre too.", "Densities of states are of both spins, and are converged to about 5%, except beside narrow peaks and in dips. Those at the Fermi level are averaged over about 0.1 eV, so beside a steep edge they take in its tail.", "The rest of the states lies in shells that aren't named, such as most elements' outer s, or in no orbital, as between the atoms. Most metals' empty p shells aren't projected on, so their neighbours' counts and shares take in part of that weight.", "The d shell of Sc is wide enough to take in part of the neighbours' states, so its weight in the filled states and at the Fermi level can be too high."], "structure": {"cell": {"a": 3.186, "c": 6.408}, "sites": [["Sc", "2g", 0, 0, 0.2417], ["Ni", "1c", 0.5, 0.5, 0], ["Cu", "1d", 0.5, 0.5, 0.5]], "relaxed_in": "r²SCAN", "starting_structure": "a calculated one from the Alexandria database"}, "values": {"filled_shells": {"Sc 3d": {"electrons_per_atom": 2.0, "centre_eV": -2.06, "lower_mark_eV": -4.0, "upper_mark_eV": -0.3}, "Ni 3d": {"electrons_per_atom": 8.9, "centre_eV": -2.12, "lower_mark_eV": -2.8, "upper_mark_eV": -1.2}, "Cu 3d": {"electrons_per_atom": 9.7, "centre_eV": -3.34, "lower_mark_eV": -3.8, "upper_mark_eV": -2.6}}, "states_at_the_fermi_level_per_eV_per_atom": 0.73, "mean_states_per_eV_per_atom_in_ranges_from_the_fermi_level": {"−1.5 to 0 eV": 0.6, "−0.3 to 0 eV": 0.7, "0 to 0.3 eV": 0.69, "0 to 1.5 eV": 0.87}, "shares_at_the_fermi_level_percent": {"Sc 3d": 50, "Ni 3d": 16, "Cu 3d": 5, "the rest": 30}, "states_at_the_fermi_level_per_eV_per_atom_of_its_element": {"Sc 3d": 0.72, "Ni 3d": 0.47, "Cu 3d": 0.13}}, "ground_state": {"method": "r²SCAN", "program": "our DFT code", "energy_above_hull_meV_per_atom": 3, "magnetic_order": "none"}, "notes_on_the_results": {"notes": ["Within 1.5 eV of the Fermi level the density of states, per eV and atom and averaged over about 0.1 eV, is highest (1.95) at +1.05 eV. It stays above half of that from +0.73 to +1.18 eV. Within 1.5 eV of the Fermi level it is lowest (0.17) at +1.30 eV."]}, "run_times": {"this_property": ["Our DFT code, r²SCAN single point with density of states (4 atoms, 726 k-points, 4,410-point k-mesh for the density of states): 18 s on 4 vCPUs (AMD EPYC)."]}}